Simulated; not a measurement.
{"material": "amorphous SiO₂/largely crystalline HfO₂ with an oxide layer of 75% P and 25% Sr", "family": "dipole layers between amorphous silica and largely crystalline hafnia", "design": {"dopant": "Sr", "codopant": "P", "share": 75}, "added_cations_1e14_per_cm2": {"P": 5.44, "Sr": 1.81}, "method": "Learned potentials made this structure. NEP89 quenched the two films, and PET-MAD relaxed them, and then, with every mass set to 25 u, melted the middle of the stack at 5000 K, held it at 3200 K for 4.5 ps, cooled it to 1400 K in 9 ps and then to 100 K, and relaxed it. r²SCAN at 500 eV (PAW, Γ point, dipole correction) then relaxed it for up to 12 steps, towards 0.12 eV/Å. Atoms tagged 0 stayed where the potentials put them, and those tagged 2 moved as one body. The undoped stacks' and crystalline oxides' values were calculated beforehand in the DFT code, with the same PAW files. A threshold shift is the vacuum step of a blank, which is the same stack with a layer of HfO₂, less this stack's. In trials with P alone, no chain of bonds joined the silica to the hafnia in 3 of 16 cells. The shift of such a cell is that of two separate faces with the oxide between them, and not of a bonded gate stack.", "check_against_measurements": "This method missed its check: for six elements, differences between mean shifts were 0.32 V off, where 0.25 was allowed and predicting no change gives 0.44. That supports a large change's direction, and not its size. The other quantities are unchecked. No measured shift was compared for P. Measured with Sr alone, in other stacks: the most negative of five caps of unknown dose (Kirsch et al., Applied Physics Letters, 2008), whose shifts were 0.25 to 0.6 V in size (Sivasubramani et al., VLSI Symposium 2007).", "limits": "There is no silicon channel, gate metal or fixed charge, and the layer was put at the interface by hand. The potentials have no explicit long-range electrostatics. PET-MAD's energies favour large dipoles more than r²SCAN's do, so it probably exaggerates differences between layers. The slab's free faces can set its gap. The melt's height is fixed by an assumed volume for each oxide, which the added thickness mostly repeats.", "note": "This is one small glass. Its step scatters from glass to glass by 0.6 to 1.2 V, depending on the layer, so only the mean of many is a prediction. A state's shares are as the DFT code divides it among the atoms, and another division would give other shares.", "zero_of_the_shifts": "The blank only adds HfO₂ to HfO₂, which should shift nothing, yet its vacuum step lies 0.26 ± 0.05 V from that of the stack with no layer, for an unknown cause. So the zero of these shifts is unsure by about that much, and those from the blank were mostly more negative than the measured ones.", "threshold_shift_of_all_cells_V": {"mean": -0.526, "standard_error": 0.096, "cells": 126, "mean_from_the_stack_with_no_layer": -0.262}, "r2SCAN": {"vacuum_step_hafnia_less_silica_eV": -0.871, "slab_gap_eV": 4.325, "highest_filled_state_shares": {"Si": 0.0, "O": 0.96, "Hf": 0.04, "P": 0.0, "Sr": 0.0}, "lowest_empty_state_shares": {"Si": 0.0, "O": 0.4, "Hf": 0.59, "P": 0.0, "Sr": 0.01}, "threshold_shift_V": -1.046, "largest_force_left_eV_per_angstrom": 0.392, "dopants": {"P": {"effective_coordination_number": 3.88, "oxygen_bond_angstrom": 1.538, "share_of_its_oxygens_on_Si": 0.05, "share_of_its_oxygens_on_Hf": 0.68}, "Sr": {"effective_coordination_number": 4.25, "oxygen_bond_angstrom": 2.501, "share_of_its_oxygens_on_Si": 0.2, "share_of_its_oxygens_on_Hf": 0.5}}, "Si_O_Si_bridges": 47, "oxygens_on_one_Si": 2, "O_O_bonds": 0}, "structure_from_the_learned_potentials": {"cell_angstrom": [10.5, 10.5, 30.0], "elements": "Si Si O O Si O Si O O O O O Si O O O Si O O O O Si O O Si O O O O O Si O O O O O O Si O O Si O O O Si O O O O O O Si O Si O O O Si O Si Si O Si Si Si Si Si O Si O Si O O O O Hf O Hf O O Hf O O Hf Hf Hf O Hf Hf O Hf O O O O O O O O Hf Hf O O O Hf Hf O Hf O O O O O Hf O O Hf Hf O O O Hf O O O O O Hf O O O Hf Hf O O O O Hf Hf Hf O O O O O O O O O O P Sr O O P P P O O Sr O O P O O O O P O", "tags": "1110110010101001010011110011100110001110111001110010000001111010000001102221222211111211211112222121222122122211211222111121112111222122112121211111111111111111111111111", "positions_angstrom": [[0.34, 7.354, 11.305], [9.919, 4.538, 11.385], [9.791, 7.482, 10.02], [8.092, 8.083, 7.781], [0.197, 2.842, 9.103], [0.146, 8.741, 12.147], [3.524, 4.917, 7.806], [3.116, 3.634, 6.862], [1.829, 9.785, 10.506], [4.098, 6.416, 5.314], [4.09, 3.066, 11.396], [0.769, 2.7, 5.885], [1.347, 9.863, 12.092], [2.774, 8.664, 6.284], [2.64, 6.227, 7.447], [7.556, 1.182, 9.743], [5.498, 5.743, 5.946], [0.23, 4.234, 9.979], [1.29, 6.825, 5.358], [4.812, 10.078, 5.878], [3.908, 8.233, 10.0], [4.404, 4.477, 10.588], [10.377, 5.958, 12.004], [4.014, 0.36, 10.818], [6.309, 0.128, 6.072], [5.06, 5.32, 7.453], [4.834, 7.971, 12.281], [4.071, 5.754, 11.477], [3.395, 4.513, 9.338], [6.863, 2.955, 7.516], [2.055, 2.389, 6.841], [5.193, 2.08, 9.29], [2.405, 9.667, 13.288], [10.346, 6.828, 7.7], [1.585, 2.335, 8.4], [8.13, 5.674, 8.794], [0.856, 0.908, 12.326], [7.353, 0.552, 11.251], [6.1, 1.437, 11.81], [6.619, 6.899, 5.89], [10.047, 1.684, 11.772], [10.227, 1.72, 10.148], [6.858, 6.92, 10.803], [3.594, 10.123, 8.313], [2.75, 7.057, 6.053], [8.313, 4.645, 11.157], [5.958, 4.56, 10.122], [6.965, 9.468, 11.435], [6.418, 1.572, 5.313], [9.166, 7.465, 5.459], [8.695, 0.868, 12.053], [3.431, 10.082, 6.707], [10.021, 4.987, 5.948], [7.791, 7.989, 6.173], [2.642, 0.963, 6.343], [6.151, 4.342, 5.339], [6.517, 0.387, 7.658], [3.627, 7.304, 11.327], [1.99, 7.216, 11.272], [3.316, 9.744, 9.855], [4.848, 1.722, 10.833], [9.66, 3.036, 7.868], [7.296, 5.464, 10.213], [9.029, 7.041, 8.62], [10.364, 6.546, 6.089], [6.956, 3.012, 5.882], [6.589, 1.735, 8.543], [8.534, 3.008, 5.486], [9.867, 3.431, 6.294], [10.111, 3.217, 12.317], [6.442, 8.009, 11.948], [7.341, 9.453, 5.62], [5.856, 7.494, 24.681], [8.249, 9.243, 22.673], [3.049, 0.493, 24.628], [1.121, 5.973, 20.221], [5.527, 2.244, 22.87], [9.666, 0.49, 23.159], [5.856, 0.494, 24.681], [2.999, 9.244, 22.671], [8.604, 5.675, 20.053], [1.715, 7.826, 20.052], [7.952, 5.518, 18.023], [6.538, 4.087, 17.967], [8.152, 2.383, 20.596], [7.0, 9.243, 24.258], [9.672, 1.032, 20.903], [3.495, 3.906, 19.482], [4.414, 7.494, 23.154], [5.014, 3.312, 14.473], [4.908, 1.027, 19.326], [5.323, 4.983, 16.429], [2.391, 7.65, 16.765], [5.527, 5.743, 22.869], [2.998, 2.245, 22.672], [0.607, 0.49, 24.684], [2.998, 5.747, 22.672], [4.368, 0.208, 21.059], [8.297, 3.994, 24.633], [5.584, 6.012, 20.63], [1.752, 5.741, 24.259], [5.856, 3.995, 24.682], [0.277, 9.242, 22.871], [6.527, 5.308, 14.221], [7.001, 5.743, 24.259], [1.752, 2.241, 24.259], [7.068, 4.219, 20.106], [7.001, 2.242, 24.259], [0.606, 3.992, 24.687], [3.047, 3.993, 24.627], [4.363, 7.528, 21.013], [1.55, 0.048, 20.665], [8.248, 2.244, 22.674], [3.729, 6.321, 17.213], [9.889, 7.03, 20.961], [3.048, 7.494, 24.63], [9.664, 7.491, 23.159], [4.415, 3.994, 23.155], [10.296, 5.896, 18.679], [9.55, 4.017, 20.996], [4.554, 4.214, 21.075], [9.56, 5.584, 16.751], [0.276, 5.741, 22.872], [5.047, 5.418, 18.785], [1.784, 4.064, 20.673], [7.2, 7.012, 20.309], [0.276, 2.242, 22.874], [2.272, 8.85, 15.201], [0.365, 2.488, 18.868], [2.975, 1.993, 19.641], [0.608, 7.491, 24.684], [1.753, 9.24, 24.258], [9.664, 3.991, 23.16], [9.654, 1.012, 14.561], [8.297, 7.494, 24.634], [8.298, 0.492, 24.632], [1.809, 4.632, 13.58], [3.047, 9.204, 20.585], [4.416, 0.495, 23.156], [1.205, 2.02, 20.703], [5.526, 9.244, 22.868], [4.998, 2.836, 18.395], [8.248, 5.745, 22.674], [2.522, 5.512, 18.662], [6.668, 1.262, 20.16], [8.275, 6.591, 15.45], [2.9, 5.22, 15.712], [5.838, 7.48, 15.365], [2.201, 7.084, 14.146], [3.543, 9.889, 18.638], [4.529, 9.432, 17.474], [2.784, 2.489, 13.797], [7.284, 7.514, 13.298], [0.568, 9.74, 15.789], [9.812, 2.449, 17.775], [5.938, 4.197, 15.207], [6.959, 6.823, 14.679], [1.483, 1.54, 15.558], [8.41, 2.573, 18.436], [10.08, 9.267, 20.059], [3.907, 9.723, 16.101], [7.098, 3.541, 15.998], [1.852, 5.663, 14.659], [0.496, 5.825, 15.426], [5.691, 10.395, 17.756], [4.861, 7.98, 17.772], [9.95, 1.068, 17.072], [0.187, 0.755, 15.566], [9.948, 3.612, 16.795]]}, "structure_after_r2SCAN": {"cell_angstrom": [10.5, 10.5, 30.0], "elements": "Si Si O O Si O Si O O O O O Si O O O Si O O O O Si O O Si O O O O O Si O O O O O O Si O O Si O O O Si O O O O O O Si O Si O O O Si O Si Si O Si Si Si Si Si O Si O Si O O O O Hf O Hf O O Hf O O Hf Hf Hf O Hf Hf O Hf O O O O O O O O Hf Hf O O O Hf Hf O Hf O O O O O Hf O O Hf Hf O O O Hf O O O O O Hf O O O Hf Hf O O O O Hf Hf Hf O O O O O O O O O O P Sr O O P P P O O Sr O O P O O O O P O", "tags": "1110110010101001010011110011100110001110111001110010000001111010000001102221222211111211211112222121222122122211211222111121112111222122112121211111111111111111111111111", "positions_angstrom": [[0.311, 7.359, 11.288], [9.898, 4.546, 11.376], [9.76, 7.499, 10.014], [8.092, 8.083, 7.781], [0.197, 2.847, 9.1], [0.135, 8.76, 12.108], [3.524, 4.917, 7.806], [3.116, 3.634, 6.862], [1.769, 9.805, 10.397], [4.098, 6.416, 5.314], [4.08, 3.07, 11.383], [0.769, 2.7, 5.885], [1.332, 9.882, 11.991], [2.774, 8.664, 6.284], [2.64, 6.227, 7.447], [7.562, 1.2, 9.737], [5.498, 5.743, 5.946], [0.223, 4.237, 9.979], [1.29, 6.825, 5.358], [4.812, 10.078, 5.878], [3.876, 8.242, 10.002], [4.385, 4.491, 10.589], [10.336, 5.972, 11.996], [3.967, 0.375, 10.804], [6.309, 0.128, 6.072], [5.06, 5.32, 7.453], [4.8, 7.987, 12.262], [4.044, 5.77, 11.472], [3.38, 4.519, 9.337], [6.863, 2.955, 7.516], [2.055, 2.389, 6.841], [5.184, 2.071, 9.276], [2.48, 9.661, 13.081], [10.346, 6.828, 7.7], [1.585, 2.335, 8.4], [8.13, 5.674, 8.794], [0.851, 0.92, 12.273], [7.337, 0.558, 11.234], [6.081, 1.434, 11.786], [6.619, 6.899, 5.89], [10.026, 1.69, 11.757], [10.204, 1.728, 10.135], [6.821, 6.935, 10.755], [3.594, 10.123, 8.313], [2.75, 7.057, 6.053], [8.29, 4.655, 11.146], [5.936, 4.564, 10.117], [6.936, 9.476, 11.39], [6.418, 1.572, 5.313], [9.166, 7.465, 5.459], [8.678, 0.866, 12.045], [3.431, 10.082, 6.707], [10.021, 4.987, 5.948], [7.791, 7.989, 6.173], [2.642, 0.963, 6.343], [6.151, 4.342, 5.339], [6.517, 0.387, 7.658], [3.575, 7.316, 11.333], [1.945, 7.207, 11.192], [3.29, 9.749, 9.839], [4.827, 1.719, 10.817], [9.66, 3.036, 7.868], [7.274, 5.47, 10.196], [9.029, 7.041, 8.62], [10.364, 6.546, 6.089], [6.956, 3.012, 5.882], [6.589, 1.735, 8.543], [8.534, 3.008, 5.486], [9.867, 3.431, 6.294], [10.077, 3.22, 12.309], [6.388, 8.025, 11.887], [7.341, 9.453, 5.62], [6.01, 7.629, 24.405], [8.402, 9.378, 22.398], [3.202, 0.628, 24.352], [1.361, 6.138, 19.781], [5.681, 2.379, 22.594], [9.819, 0.625, 22.883], [6.01, 0.629, 24.405], [3.153, 9.38, 22.395], [8.806, 5.777, 19.794], [1.871, 8.024, 19.677], [8.134, 5.552, 17.763], [6.752, 4.101, 17.741], [8.326, 2.49, 20.35], [7.154, 9.378, 23.982], [9.849, 1.159, 20.639], [3.685, 4.045, 19.18], [4.568, 7.629, 22.878], [5.201, 3.092, 14.263], [5.085, 1.144, 19.079], [5.432, 4.761, 16.186], [2.706, 7.758, 16.491], [5.681, 5.878, 22.593], [3.152, 2.38, 22.396], [0.76, 0.625, 24.408], [3.152, 5.882, 22.396], [4.535, 0.332, 20.795], [8.45, 4.13, 24.357], [5.747, 6.152, 20.343], [1.906, 5.876, 23.983], [6.01, 4.13, 24.407], [0.431, 9.377, 22.595], [6.589, 5.173, 13.969], [7.155, 5.878, 23.983], [1.905, 2.376, 23.983], [7.257, 4.303, 19.841], [7.155, 2.378, 23.983], [0.76, 4.127, 24.411], [3.201, 4.128, 24.351], [4.516, 7.656, 20.726], [1.726, 0.201, 20.417], [8.402, 2.38, 22.399], [4.13, 6.458, 16.835], [10.097, 7.141, 20.622], [3.202, 7.629, 24.354], [9.818, 7.626, 22.883], [4.569, 4.13, 22.879], [10.48, 5.938, 18.326], [9.72, 4.114, 20.73], [4.721, 4.359, 20.784], [9.706, 5.548, 16.47], [0.43, 5.877, 22.596], [5.302, 5.534, 18.473], [1.961, 4.239, 20.336], [7.39, 7.095, 20.045], [0.43, 2.377, 22.598], [2.385, 9.02, 15.051], [0.585, 2.616, 18.61], [3.161, 2.135, 19.4], [0.762, 7.626, 24.408], [1.907, 9.375, 23.982], [9.818, 4.126, 22.884], [9.793, 0.982, 14.504], [8.451, 7.629, 24.358], [8.451, 0.627, 24.356], [1.904, 4.718, 13.404], [3.206, 9.343, 20.313], [4.57, 0.63, 22.88], [1.408, 2.171, 20.472], [5.68, 9.379, 22.592], [5.178, 2.933, 18.168], [8.402, 5.881, 22.398], [2.803, 5.702, 18.342], [6.846, 1.378, 19.9], [8.275, 6.51, 15.237], [3.093, 5.314, 15.453], [5.747, 7.16, 15.266], [2.353, 7.201, 13.936], [3.724, 10.034, 18.356], [4.742, 9.582, 17.214], [2.833, 2.552, 13.772], [7.205, 7.524, 13.246], [0.466, 9.483, 15.687], [10.032, 2.478, 17.539], [6.098, 4.017, 14.982], [6.937, 6.667, 14.516], [1.734, 0.972, 15.335], [8.622, 2.615, 18.163], [10.248, 9.417, 19.73], [4.141, 9.833, 15.829], [7.322, 3.475, 15.748], [2.016, 5.786, 14.45], [0.67, 5.942, 15.24], [5.888, 10.563, 17.486], [5.119, 8.153, 17.563], [10.222, 1.023, 16.976], [0.277, 0.51, 15.469], [10.173, 3.566, 16.471]]}, "run_times": ["melt and quench of 2 cells with the learned potential PET-MAD, 64 runs (169 atoms): 3,320 to 8,867 s each on 4 vCPUs (AMD EPYC).", "r²SCAN relaxation, 127 runs (169 atoms): 142 to 1,340 s each on 16 vCPUs (AMD EPYC, Intel Xeon).", "HSE06 single point, 4 runs (169 atoms): 420 to 1,516 s each on 16 vCPUs (AMD EPYC, Intel Xeon)."]}